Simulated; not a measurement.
{"formula": "Rb4Fe2S5", "space_group": "P-1", "property": "orbital make-up of the electronic states", "method": {"name": "r²SCAN+rVV10, with Löwdin's projections of the states", "program": "our DFT code", "known_error": "In our tests on 61 crystals, our DFT code and VASP agreed within 0.05 eV on a centre and 1 point on a share nine times in ten, but another choice of orbitals often changes a share by 10 to 60% of itself, and typically moves a centre by 0.1 eV, or by 0.3 for an early metal's d and 0.7 for a metal's p."}, "notes": ["Our DFT code projects the states on free atoms' orbitals, made orthogonal by Löwdin's method, and our own script averages over energy, so counts and shares are approximate.", "A shell's centre is the mean energy of the middle 80% of its filled states, over all its element's atoms, and its marks are the means around their 10% and 90% points. Its count includes its share of the bonds, so a formally empty shell has one too.", "Energies are from the valence-band top, and states are counted down to −12 eV, or −17 for Rb 4p and S 3p. A shell may have gaps between its marks, so its centre is a mean and needn't be a level. Weight in a distant band can pull a mark far out, and the centre too.", "The shares of the highest filled and the lowest empty state are means over any states that are degenerate with them. Those within 0.3 eV can differ, since a flatter band nearby can outweigh that state.", "The rest of the states lies in shells that aren't named, such as most elements' outer s, or in no orbital, as between the atoms. Most metals' empty p shells aren't projected on, so their neighbours' counts and shares take in part of that weight.", "These states are calculated without spin–orbit coupling, which would split Rb 4p.", "The remaining notes are on the crystal's structure and ground state.", "Without a U, the gap in r²SCAN+rVV10 of a compound with moments on an open d shell can be several times too narrow.", "r²SCAN+rVV10 can choose the wrong magnetic order, or give one to a crystal that really has none."], "values": {"filled_shells": {"Rb 4p": {"electrons_per_atom": 6.0, "centre_eV": -10.75, "lower_mark_eV": -11.3, "upper_mark_eV": -10.4}, "Fe 3d": {"electrons_per_atom": 6.2, "centre_eV": -3.68, "lower_mark_eV": -4.9, "upper_mark_eV": -1.2}, "S 3p": {"electrons_per_atom": 5.1, "centre_eV": -2.06, "lower_mark_eV": -4.3, "upper_mark_eV": -0.5}}, "shares_within_0.3_eV_of_the_valence_band_top_percent": {"S 3p": 78, "Fe 3d": 17, "the rest": 5}, "shares_within_0.3_eV_of_the_conduction_band_bottom_percent": {"Fe 3d": 74, "S 3p": 20, "the rest": 6}, "shares_of_the_highest_filled_state_percent": {"S 3p": 78, "Fe 3d": 17, "the rest": 4}, "shares_of_the_lowest_empty_state_percent": {"Fe 3d": 79, "S 3p": 16, "the rest": 5}}, "structure": {"cell": {"a": 7.27, "b": 8.558, "c": 10.34, "alpha": 77.73, "beta": 85.51, "gamma": 81}, "sites": [["Rb", "2i", 0.0492, 0.1101, 0.2538], ["Rb", "2i", 0.2188, 0.575, 0.3713], ["Rb", "2i", 0.4033, 0.7902, 0.9898], ["Rb", "2i", 0.4161, 0.8342, 0.5838], ["Fe", "2i", 0.0915, 0.4188, 0.9043], ["Fe", "2i", 0.2689, 0.2341, 0.7174], ["S", "2i", 0.0861, 0.1614, 0.9025], ["S", "2i", 0.1476, 0.1975, 0.5368], ["S", "2i", 0.2034, 0.4485, 0.0932], ["S", "2i", 0.2694, 0.5023, 0.7226], ["S", "2i", 0.4491, 0.909, 0.259]], "relaxed_in": "r²SCAN+rVV10", "starting_structure": "a calculated one from the Materials Project"}, "ground_state": {"method": "r²SCAN+rVV10", "program": "our DFT code", "energy_above_hull_meV_per_atom": 0, "magnetic_order": "antiferromagnetic"}, "notes_on_the_results": {"notes": ["The highest energy at which Rb 4p holds most of the states is −10.28 eV, and the next band begins 5.00 eV above that."]}, "run_times": {"this_property": ["Our DFT code, r²SCAN+rVV10 single point with density of states (22 atoms, 36 k-points, 336-point k-mesh for the density of states, spin-polarised): 10 min on 16 vCPUs (AMD EPYC)."]}}